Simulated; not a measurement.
{"formula": "GaTi4S8", "space_group": "F-43m", "property": "Raman spectrum", "method": {"name": "harmonic modes at Γ, from force constants by displacements in r²SCAN", "program": "The DFT code, with our own scripts for the modes and their symmetries", "known_error": "In our tests on 8 metals, half of 23 measured Raman lines were met within 2.1%, but three were 13 to 15% off."}, "notes": ["Only a few kinds of bond are examined in naming a mode's motion, so it may also stretch others.", "The lines' areas aren't calculated.", "The magnetic order has less symmetry than the atoms, and the modes are averaged over its domains, so any splitting that it causes is left out.", "Scattering by magnons is left out.", "The k-points can move a metal's low modes far: in our tests a denser mesh raised one by half in one metal, and made a large imaginary one real in another.", "The remaining notes are on the crystal's structure and ground state.", "Without a U, r²SCAN can turn an insulating sulfide or selenide with moments into a metal, as r²SCAN did GaV₄S₈ in our tests, though most such metals had no gap in HSE06 either.", "r²SCAN can give a metal moments that are too large, or that the real one lacks, and can choose the wrong order."], "caution": "Some of these results are doubtful; see the notes after them.", "values": {"lines_allowed_by_symmetry": 12, "strongest_line_cm-1": null, "strongest_line_percent_of_area": null, "strongest_line_efficiency_1e-9_per_cm_per_sr": null, "total_efficiency_1e-9_per_cm_per_sr": null, "lines": [{"frequency_cm-1": 86, "symmetry": "T2", "kinetic_energy_and_motion": "Ti 36%, Ga 34%, S 31%"}, {"frequency_cm-1": 165, "symmetry": "E", "kinetic_energy_and_motion": "Ti 79%, S 21%"}, {"frequency_cm-1": 193, "symmetry": "T2", "kinetic_energy_and_motion": "S 43%, Ti 31%, Ga 26%"}, {"frequency_cm-1": 241, "symmetry": "E", "kinetic_energy_and_motion": "S 99%"}, {"frequency_cm-1": 245, "symmetry": "A1", "kinetic_energy_and_motion": "Ti 72%, S 28%"}, {"frequency_cm-1": 275, "symmetry": "T2", "kinetic_energy_and_motion": "Ti 47%, S 45%; stretches Ti–S"}, {"frequency_cm-1": 292, "symmetry": "T2", "kinetic_energy_and_motion": "S 88%"}, {"frequency_cm-1": 299, "symmetry": "E", "kinetic_energy_and_motion": "S 80%, Ti 20%; stretches Ti–S"}, {"frequency_cm-1": 340, "symmetry": "T2", "kinetic_energy_and_motion": "S 84%, Ga 15%; stretches Ga–S"}, {"frequency_cm-1": 372, "symmetry": "A1", "kinetic_energy_and_motion": "S 96%; stretches Ga–S and Ti–S"}, {"frequency_cm-1": 378, "symmetry": "A1", "kinetic_energy_and_motion": "S 76%, Ti 24%; stretches Ti–S"}, {"frequency_cm-1": 386, "symmetry": "T2", "kinetic_energy_and_motion": "S 60%, Ti 40%; stretches Ti–S"}], "optical_modes_by_where_symmetry_allows_them": {"Raman": "3A1 + 3E", "Raman and infrared": "6T2", "neither Raman nor infrared": "3T1"}}, "structure": {"cell": {"a": 9.999}, "sites": [["Ga", "4a", 0, 0, 0], ["Ti", "16e", 0.3874, 0.3874, 0.3874], ["S", "16e", 0.1324, 0.1324, 0.1324], ["S", "16e", 0.6241, 0.6241, 0.6241]], "relaxed_in": "r²SCAN", "starting_structure": "a calculated one from the Materials Project"}, "ground_state": {"method": "r²SCAN", "program": "dft", "energy_above_hull_meV_per_atom": 0, "magnetic_order": "antiferromagnetic"}, "notes_on_the_results": {"notes": ["In r²SCAN the crystal has no gap, so any laser would be in resonance.", "Its harmonic spectrum, by frozen waves, has a mode of 59i cm⁻¹ at X, so the crystal may distort at 0 K, and all of this is for the undistorted structure. r²SCAN can invent an imaginary mode in a magnetic metal: in our test it gave a stable ferromagnet (hcp Co) a large one, in two programs."]}, "run_times": {"this_property": ["r²SCAN finite-difference Γ-point phonons with their ground state (26 atoms, 245 k-points, spin-polarised): 92 min on 16 vCPUs (Intel Xeon)."]}}